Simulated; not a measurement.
{"step": "CCCC* → 2 C2*", "face": "RhAl(110)", "about": "Part of a survey of atoms and small clusters of C, B, Si and P, some with N or O, which a precursor or co-reactant might leave in the thermal atomic layer deposition of RhAl on itself. The slab was cut from the crystal at rev-vdW-DF2's lattice (a = 2.990 Å), and is 6.4 Å thick, with its lowest 50% of atoms held and Al and Rh outermost. In rev-vdW-DF2 it had the lowest surface energy of 8 endings of 5 low-index faces that aren't polar, each in its smallest cell, at chemical potentials midway between those of the film's equilibria with its two neighbouring solids. In rev-vdW-DF2's tests of this slab with Cl, CO and an adatom, a finer k-mesh than the energies' moved an energy of adsorption by up to 0.04 eV (2.3%), a wider cell (where the site was the same) by 0.009 eV (0.5%), and more held layers by 0.06 eV (3.7%), where the percentages are of those energies' mean size.", "method": "Plane-wave PAW DFT in our DFT code. rev-vdW-DF2 made the structures and vibrations, from starts that learned potentials proposed, and r²SCAN+rVV10, optB88-vdW and RPBE are single points on those structures. optB88-vdW is close kin to rev-vdW-DF2, so their agreement shows little, and RPBE has no dispersion, so it binds large fragments too weakly. A star marks what is adsorbed. Each fragment is alone in its cell on a clean face, where a film that grows is crowded and rough. Energies are electronic, with no zero-point energy unless they say so. The slab is Al32Rh32, with its lowest 32 atoms held, in a cell of 1.01 nm² by 22.5 Å, with a dipole correction. Its k-mesh is 2×2 shifted for structures and 3×3 for energies, which are extrapolated from a Gaussian smearing of 0.2 eV. Each energy had a search for lower electronic states. rev-vdW-DF2's also tested for a magnet, and the other methods have spin only where it found one. Wavenumbers are with the slab held still, so by the reduced mass the stretch of a bond to one of its atoms is too low, by up to about half where that atom is much the lighter. Reactants and products are each at their lowest found, and apart, from runs that aren't among those timed here. Atoms count as bonded within 1.22 times the sum of their covalent radii plus 0.1 Å, and hollows of different stacking aren't told apart.", "search": "The learned potential PET-MAD began 18 scans and 40 guesses with the bonds half made, and refined the lowest, which it also tried at 24 other places. Another learned potential climbed from 32 copies of the lowest tops. DFT tried 3 of the lowest paths, and a lower one may exist. Moves between sites and conformers are taken to be faster than the step. One calculator jumped between all these structures, which is the likely cause of any warning on its trajectory's energy.", "known_errors": ["Against 15 barriers of small molecules on Ru, Rh, Ir and NiAl, derived from measurements (three are those of functionals that match molecular beams, one of them RPBE), the mean absolute error was 0.41 eV (46% of the mean size) in rev-vdW-DF2, 0.50 (55%) in r²SCAN+rVV10, 0.35 (39%) in optB88-vdW and 0.16 (18%) in RPBE. On average rev-vdW-DF2 put the 7 from the gas 0.56 eV (77%) too low, the 5 splittings on the surface 0.29 eV (31%) too low and the 3 recombinations 0.28 eV (22%) too high. In rev-vdW-DF2, 29 differences between them of over 0.2 eV (0.87 on average) were 58% off, and 86% had the right sign. So rev-vdW-DF2 missed our pass mark (0.2 eV and 25%, with differences under 50% off and 85% right in sign). RPBE met it. Trends between faces are barely tested. No measured case had a halogen, a precursor or a large ligand, or was on Mo or a silicide.", "No measured case had B, Si, P, a bare cluster or a C–C scission, and the error in an energy of formation grows with each atom.", "A random 162 steps were searched again on PET-MAD alone, about three times as hard and from another seed. In rev-vdW-DF2 its top was over 0.1 eV lower (about 14% of a typical barrier) in 24, and that much higher in 11. Only 10 of the lower ones were converged saddles that lead to the products, and those were at most 0.5 eV lower.", "As a test of the program alone, VASP made r²SCAN+rVV10 single points on the same structures for 1099 steps of smaller fragments without spin. Its barriers differed from our DFT code's by a mean 0.004 eV (0.6% of their mean size), and by at most 0.03."], "outcome": "The top is a saddle that was converged on DFT's forces, with a negative curvature along its mode. DFT relaxations from its two sides gave the structures before and after it. Those could stop at 0.05 eV/Å, so either may be a shelf and no true minimum.", "top_above_the_reactants_eV": {"rev-vdW-DF2": 1.29, "r²SCAN+rVV10": 1.28, "optB88-vdW": 1.22, "RPBE": 1.33, "range": "0.11 eV, 9% of their mean size (0.07 eV without RPBE)"}, "reaction_energy_eV": {"rev-vdW-DF2": -0.47, "r²SCAN+rVV10": -0.68, "optB88-vdW": -0.53, "RPBE": -0.43, "range": "0.25 eV, 47% of their mean size (0.21 eV without RPBE)", "signs": "agree"}, "rates": {"about": "By transition-state theory, at kT/h over the highest in free energy of the top and the two sides, with no tunnelling, diffusion or count of equivalent paths. Where two fragments meet, a constant is per site, and is to be multiplied by both coverages. The adsorbate's atoms vibrate harmonically on a rigid slab, with imaginary modes and those under 50 cm⁻¹ raised to that, which understates the entropy of what is loosely bound.", "°C": [200, 300, 400], "forward": {"rev-vdW-DF2_zero_point_change_to_the_top_eV": -0.05, "rev-vdW-DF2_prefactor_over_the_top_at_300_°C_per_s": "3.9e+12", "log10_rate_constant_per_s": {"rev-vdW-DF2": [-0.7, 1.7, 3.3], "r²SCAN+rVV10": [-0.6, 1.7, 3.4], "optB88-vdW": [0.0, 2.2, 3.8], "RPBE": [-1.2, 1.3, 3.0], "range": [1.2, 0.9, 0.8], "range_without_RPBE": [0.7, 0.5, 0.5]}}, "backward": {"rev-vdW-DF2_zero_point_change_to_the_top_eV": -0.05, "rev-vdW-DF2_prefactor_over_the_top_at_300_°C_per_s": "1.1e+13", "log10_rate_constant_per_s": {"rev-vdW-DF2": [-5.3, -2.1, 0.2], "r²SCAN+rVV10": [-7.5, -3.8, -1.3], "optB88-vdW": [-5.2, -1.9, 0.3], "RPBE": [-5.3, -2.0, 0.2], "range": [2.3, 1.9, 1.6], "range_without_RPBE": [2.3, 1.9, 1.6]}}}, "in_rev-vdW-DF2": {"apart": {"CCCC*": "C to 1 Al and 2 Rh (×2); C to 1 Al and 1 Rh (×2)", "C2*": "C to 2 Al and 1 Rh (×2)"}, "along_the_path": {"before": {"eV_against_the_top_on_the_structures_mesh": -1.26, "parting_C2–C3_Å": 1.37, "bonded": "C to 1 Al and 1 Rh (×2); C to 1 Al; C to 1 Al and 2 Rh"}, "top": {"eV_against_the_top_on_the_structures_mesh": 0.0, "parting_C2–C3_Å": 2.01, "bonded": "C to 2 Al and 1 Rh (×2); C to 1 Al and 2 Rh (×2)"}, "after": {"eV_against_the_top_on_the_structures_mesh": -0.15, "parting_C2–C3_Å": 2.49, "bonded": "C to 2 Al and 1 Rh (×2); C to 1 Al and 2 Rh (×2)"}}, "at_the_top": {"bonds_to_the_slab_Å": {"C1–Rh(s)": [2.01], "C1–Al(s)": [2.1, 2.18], "C2–Rh(s)": [2.06], "C2–Al(s)": [2.16, 2.22], "C3–Al(s)": [2.17], "C3–Rh(s)": [2.23, 2.39], "C4–Al(s)": [1.95], "C4–Rh(s)": [2.23, 2.28]}, "own_bonds_Å": {"C1–C2": 1.3, "C3–C4": 1.32}, "bader_charge_e": -2.67, "bader_charges_e": {"C1": -0.77, "C2": -0.57, "C3": -0.5, "C4": -0.82}, "work_function_eV": {"clean": 5.05, "with_it": 5.3}, "d_band_centre_of_the_bonded_atoms_when_clean_eV": -1.61, "largest_move_of_a_slab_atom_Å": 0.34, "wavenumbers_cm-1": "274i 283 301 326 348 385 394 431 440 519 1515 1555", "structure_Å": "C1 0.00 0.00 1.19; C2 1.03 -0.79 1.29; C3 0.81 -2.77 1.54; C4 1.92 -3.49 1.39; Al(s) -0.56 -1.83 0.16; Al(s) 1.45 0.80 -0.11; Rh(s) -1.31 0.80 -0.11; Rh(s) 2.28 -1.74 -0.04; Rh(s) 0.48 -4.14 -0.19; Al(s) 3.28 -4.29 0.26"}}, "run_times": ["a search for a fragment's poses with the learned potential PET-MAD (68 atoms): 365 s on 16 vCPUs (Intel Xeon).", "a search for a step's saddles with the learned potential PET-MAD (68 atoms): 384 s on 16 vCPUs (AMD EPYC).", "rev-vdW-DF2 search for a saddle and its ends in our DFT code, with the learned potential PET-MAD choosing the steps (68 atoms): 1,263 s on 16 vCPUs (Intel Xeon).", "rev-vdW-DF2 relaxation of a slab in our DFT code (64 atoms): 21 s on 16 vCPUs (AMD EPYC).", "rev-vdW-DF2 single point on a slab in our DFT code, with a search for lower electronic states, 3 runs (64 to 68 atoms): 12 to 185 s each on 16 vCPUs (AMD EPYC, Intel Xeon).", "r²SCAN+rVV10 single point on a slab in our DFT code, with a search for lower electronic states, 2 runs (64 to 68 atoms): 55 to 70 s each on 16 vCPUs (AMD EPYC).", "optB88-vdW single point on a slab in our DFT code, with a search for lower electronic states, 2 runs (64 to 68 atoms): 19 to 113 s each on 16 vCPUs (AMD EPYC, Intel Xeon).", "RPBE single point on a slab in our DFT code, with a search for lower electronic states, 2 runs (64 to 68 atoms): 16 to 79 s each on 16 vCPUs (AMD EPYC, Intel Xeon).", "searches for saddles and their ends with a learned potential, and not DFT (68 atoms): 4 s on one shared H100.", "rev-vdW-DF2 force constants of an adsorbate by finite differences in our DFT code (68 atoms): 641 s on 16 vCPUs (Intel Xeon)."]}